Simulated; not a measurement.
{"formula": "NdRhO3", "space_group": "Pnma", "property": "dielectric response", "method": {"name": "r²SCAN perturbation theory, at 0 K", "program": "our DFT code", "known_error": "In our tests against measurements, in r²SCAN, electronic permittivities over 5, in transition metals' compounds, were typically 16% too high (12 crystals), and static ones under 20 in those compounds were 13% off (10, mostly measured at room temperature); in oxides with 4f in the core, three electronic ones were within 7% and four static ones under 30 were 1 to 22% off."}, "notes": ["In our tests on crystals that have gaps under 1.5 eV and no Pb or Bi, the electronic permittivity was up to 40% off.", "The indices and the reflectance, at normal incidence, hold well below the gap and above the vibrations, and the polarisability is by Clausius and Mossotti's relation. A single permittivity is a mean over directions, and the single index and the reflectance follow from the mean electronic permittivity. The principal indices are listed lowest first, and the birefringence is their spread.", "Tensors have x along a and y in the plane of a and b, and a Born tensor is that of the atom at its site's listed position, with a row for each direction of the field. An element's sites are numbered in the structure's order.", "The listed frequencies are harmonic, at Γ and transverse, with each degenerate set given once. Stability away from Γ wasn't calculated.", "The remaining notes are on the crystal's structure and ground state.", "Nd is calculated as trivalent, with its 4f electrons held in the core, so their moment and levels are left out. Its PAW file is pslibrary's, regenerated with an added f projector that was set by agreement with VASP."], "caution": "Some of these results are doubtful; see the notes after them.", "values": {"static_permittivity": 17.8, "electronic_permittivity": 9.13, "ionic_permittivity": 8.7, "refractive_index": 3.02, "principal_refractive_indices": [2.948, 2.998, 3.115], "birefringence": 0.167, "reflectance_below_the_gap": 0.253, "electronic_polarisability_Å3_per_formula_unit": 10.6, "static_permittivity_tensor": [[17.3, 0, 0], [0, 17.6, 0], [0, 0, 18.6]], "electronic_permittivity_tensor": [[9.7, 0, 0], [0, 8.69, 0], [0, 0, 8.99]], "born_charges_e": [{"site": "Nd", "mean": 4.23, "tensor": [[4.25, 0, 0.1], [0, 4.04, 0], [0.31, 0, 4.38]]}, {"site": "Rh", "mean": 2.1, "tensor": [[2.36, -0.24, -0.83], [-0.62, 2.25, -0.94], [0.5, 0.81, 1.69]]}, {"site": "O1", "mean": -2.09, "tensor": [[-1.43, 0, -0.51], [0, -3.28, 0], [-0.62, 0, -1.58]]}, {"site": "O2", "mean": -2.12, "tensor": [[-2.6, 0.05, 0.86], [0.01, -1.51, -0.18], [0.96, -0.27, -2.25]]}], "infrared_active_frequencies_cm-1": [117, 133, 153, 154, 161, 170, 222, 246, 250, 251, 263, 269, 278, 318, 380, 408, 477, 484, 497, 515, 517, 524, 542, 561, 563], "permittivity_that_each_adds": [0.24, 0.07, 0.02, 1.82, 1.48, 0.81, 0.01, 0.27, 0.06, 0.09, 0.68, 0.21, 0.01, 0.13, 0.4, 0.07, 0.01, 0.48, 0.12, 0.04, 0.3, 0.02, 0.34, 0.66, 0.36], "other_optical_frequencies_cm-1": [86, 102, 102, 140, 141, 148, 149, 167, 172, 245, 251, 257, 262, 266, 296, 320, 372, 408, 413, 453, 457, 458, 483, 502, 506, 557, 565, 567, 567, 573, 611, 616], "highest_polar_longitudinal_frequency_cm-1": 628}, "structure": {"cell": {"a": 5.825, "b": 7.792, "c": 5.367}, "sites": [["Nd", "4c", 0.0759, 0.25, 0.4755], ["Rh", "4a", 0, 0, 0], ["O", "4c", 0.4667, 0.25, 0.6086], ["O", "8d", 0.1965, 0.5525, 0.6859]], "relaxed_in": "r²SCAN", "starting_structure": "a measured one from the Crystallography Open Database"}, "ground_state": {"method": "r²SCAN", "program": "our DFT code", "energy_above_hull_meV_per_atom": 0, "magnetic_order_without_4f_moments": "none"}, "notes_on_the_results": {"notes": ["The least direct gap is only 0.91 eV in r²SCAN, whose gaps are usually too narrow, so the electronic permittivity and the figures that grow with it may be too large. In our tests r²SCAN's ε∞ was 7% above measurement in GaAs, but 29% in Cu₂O, whose band edge has d states.", "Of the 8.70 that the ions add to the mean permittivity, 1.82 comes from the vibration at 154 cm⁻¹ (kinetic energy 50% Nd, 40% Rh and 10% O), 1.48 from that at 161 cm⁻¹ (47% Nd and 44% Rh) and 0.81 from that at 170 cm⁻¹ (49% Rh and 43% Nd). The lowest vibration that adds 0.1 or more is at 117 cm⁻¹ (76% Nd and 18% Rh), and adds 0.24. The polar vibrations' mean frequency, weighted by what each adds and taken over inverse squares, is 200 cm⁻¹.", "The lowest optical vibration's kinetic energy is 70% Nd, 19% Rh and 12% O, and the highest one's 100% O.", "The structure's symmetry forbids piezoelectricity.", "The remaining notes are on the crystal's structure and ground state.", "In our tests on compounds of Rh, Ir, Pd, Pt or Au with oxygen or a halogen, so narrow a gap in r²SCAN was typically 45 to 65% narrower than HSE06's, which may itself be too wide."]}, "run_times": {"this_property": ["Our DFT code, r²SCAN DFPT Γ-point phonons, permittivity and Born charges with their ground state (20 atoms, 96 k-points, 384-point k-mesh for the field's response in a reduced basis): 17 min on 16 vCPUs (Intel Xeon)."]}}